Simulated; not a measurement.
{"formula": "Ag2MgGeS4", "space_group": "I-4", "property": "band gap", "method": {"name": "HSE06, without phonons or spin–orbit coupling, but for the values that name the coupling", "program": "dft", "known_error": "In our tests on 80 compounds of Cu or Ag, HSE06 missed the measured gap by 0.35 eV on average, and was usually too narrow."}, "structure": {"cell": {"a": 5.756, "c": 10.804}, "sites": [["Ag", "2a", 0, 0, 0], ["Ag", "2c", 0, 0.5, 0.25], ["Mg", "2b", 0, 0, 0.5], ["Ge", "2d", 0, 0.5, 0.75], ["S", "8g", 0.217, 0.269, 0.6314]], "relaxed_in": "r²SCAN", "starting_structure": "a calculated one, made by putting other elements into a structure from the Materials Project or the Crystallography Open Database and relaxing it with the learned potential PET-OMat"}, "values": {"band_gap_eV": 2.43, "gap_type": "direct", "valence_top_at": "Γ", "conduction_bottom_at": "Γ", "least_direct_gap_eV": 2.43, "band_gap_with_spin_orbit_eV": 2.42}, "ground_state": {"method": "r²SCAN", "program": "dft", "energy_above_hull_meV_per_atom": 3, "band_gap_eV": 1.74, "magnetic_order": "none"}, "notes_on_the_results": {"notes": ["The gap with spin–orbit coupling is HSE06's, less the 0.01 eV that the coupling takes from the gap in r²SCAN on this structure."]}, "run_times": {"this_property": ["HSE06 single point with band energies (8 atoms, 4×4×4 k-mesh, bands at 1 k-point): 28 s on 16 vCPUs (AMD EPYC).", "r²SCAN+SOC single point with band energies (8 atoms, 4×4×4 k-mesh, with a search for the band edges): 63 s on 16 vCPUs (AMD EPYC).", "Together these used 24 vCPU-minutes.", "Of these, the runs added for a study of the band edges with spin–orbit coupling used 17 vCPU-minutes."]}}